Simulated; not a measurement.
{"formula": "CrRuIrGa", "space_group": "F-43m", "property": "magnetic ground state among collinear orders", "method": {"name": "r²SCAN", "program": "dft", "known_error": "On insulators without a U in our tests, it told rightly whether a magnet has a net moment or is an antiferromagnet in 124 of 135, missed measured ordered moments by 0.4 μB on average, and gave an order to 9 of 22 that really have none. Its competing phases and elements may have used any of our builds. Put on one zero, their energies agreed within 0.13 meV per atom in nine of ten, but about one magnetic run in fifty ended in another state."}, "notes": ["The moments are spins alone, and a site's is that within a sphere whose radius is about 0.4 of its atom's shortest bond.", "The values with spin–orbit coupling rest on a further run, with no atom moved and the spins started along c. All the others leave it out."], "caution": "Some of these results are doubtful; see the notes after them.", "values": {"magnetic_order": "antiferromagnetic", "kind_of_order_is_decided_in_this_method": true, "net_moment_μB_per_formula_unit": 0.0, "site_moments_μB": {"Cr": [2.35, -2.35]}, "with_spin_orbit": {"sizes_of_spin_moments_μB": {"Cr": 2.35}}, "without_it_on_the_same_k_points": {"sizes_of_spin_moments_μB": {"Cr": 2.35}}, "list_of_orders": [{"order": "the ground state's order (spins opposed in 2/3 of the Cr–Cr pairs at 4.24 Å and 1/3 at 5.99 Å)", "energy_meV_per_magnetic_atom": -55}, {"order": "spins opposed in half of the Cr–Cr pairs at 4.24 Å and all at 5.99 Å", "energy_meV_per_magnetic_atom": -51}, {"order": "spins opposed in 2/3 of the Cr–Cr pairs at 4.24 Å and none at 5.99 Å", "energy_meV_per_magnetic_atom": -45}, {"order": "parallel spins", "energy_meV_per_magnetic_atom": 0}]}, "structure": {"cell": {"a": 5.994}, "sites": [["Cr", "4a", 0, 0, 0], ["Ru", "4c", 0.25, 0.25, 0.25], ["Ir", "4d", 0.75, 0.75, 0.75], ["Ga", "4b", 0.5, 0.5, 0.5]], "relaxed_in": "r²SCAN", "starting_structure": "a calculated one from the Alexandria database"}, "ground_state": {"method": "r²SCAN", "program": "dft", "energy_above_hull_meV_per_atom": 0}, "notes_on_the_results": {"notes": ["By their coarse meshes of k-points, the list's energies can be several meV off.", "Spins are opposed in 2/3 of the Cr–Cr pairs at 4.24 Å and in 1/3 at 5.99 Å.", "This is the lowest state found from five collinear starts. The list's distances and energies, per Cr, are from rougher runs with fewer k-points, on the structure relaxed from parallel spins. With the two compared states relaxed and with the full k-points, this state lies 57 meV per Cr below parallel spins. The list leaves out the state without moments, which lies at +1319.", "Calculated moments can open a gap as narrow as this crystal's in one that is really a metal, as r²SCAN's do in TaSe₂, though a real gap may also be wider."]}}